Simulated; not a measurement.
{"formula": "UB12", "space_group": "Fm-3m", "property": "orbital make-up of the electronic states", "method": {"name": "r²SCAN, with Löwdin's projections of the states", "program": "our DFT code", "known_error": "In our tests on 61 crystals, our DFT code and VASP agreed within 0.05 eV on a centre and 1 point on a share nine times in ten, but another choice of orbitals often changes a share by 10 to 60% of itself, and typically moves a centre by 0.1 eV, or by 0.3 for an early metal's d and 0.7 for a metal's p."}, "notes": ["Our DFT code projects the states on free atoms' orbitals, made orthogonal by Löwdin's method, and our own script averages over energy, so counts and shares are approximate.", "A shell's centre is the mean energy of the middle 80% of its filled states, over all its element's atoms, and its marks are the means around their 10% and 90% points. Its count includes its share of the bonds, so a formally empty shell has one too.", "Energies are from the Fermi level, and states are counted down to −12 eV, or −17 for U 6d and B 2p. A shell may have gaps between its marks, so its centre is a mean and needn't be a level. Weight in a distant band can pull a mark far out, and the centre too.", "In reality the 5f states of U are much changed by spin–orbit coupling and by correlation, which are left out, so their figures are only a rough guide.", "Densities of states are of both spins, and are converged to about 5%, except beside narrow peaks and in dips. Those at the Fermi level are averaged over about 0.1 eV, so beside a steep edge they take in its tail.", "The rest of the states lies in shells that aren't named, such as most elements' outer s, or in no orbital, as between the atoms. Most metals' empty p shells aren't projected on, so their neighbours' counts and shares take in part of that weight.", "The d shell of U is wide enough to take in part of the neighbours' states, so its weight in the filled states and at the Fermi level can be too high.", "The remaining notes are on the crystal's structure and ground state.", "A partly filled 5f shell has several states in r²SCAN, and a calculation can end in one that is up to 0.1 eV per atom above the lowest, with another gap and another ranking of the magnetic orders. In our tests, r²SCAN's volumes for metals with moments on uranium ran from 4% too small to 7% too large.", "DFT can miss strong correlation in the 5f bands of uranium, so the real states at the Fermi level may be quite different."], "caution": "The crystal's structure or ground state is in some doubt; see the notes after the results.", "structure": {"cell": {"a": 7.449}, "sites": [["U", "4a", 0, 0, 0], ["B", "48i", 0.5, 0.1696, 0.1696]], "relaxed_in": "r²SCAN", "starting_structure": "a measured one from the Crystallography Open Database"}, "values": {"filled_shells": {"U 6d": {"electrons_per_atom": 2.6, "centre_eV": -5.09, "lower_mark_eV": -11.3, "upper_mark_eV": -1.2}, "U 5f": {"electrons_per_atom": 2.8, "centre_eV": -1.11, "lower_mark_eV": -4.3, "upper_mark_eV": -0.2}, "B 2p": {"electrons_per_atom": 2.3, "centre_eV": -4.92, "lower_mark_eV": -10.7, "upper_mark_eV": -1.6}}, "states_at_the_fermi_level_per_eV_per_atom": 0.24, "mean_states_per_eV_per_atom_in_ranges_from_the_fermi_level": {"−1.5 to 0 eV": 0.22, "−0.3 to 0 eV": 0.21, "0 to 0.3 eV": 0.22, "0 to 1.5 eV": 0.42}, "shares_at_the_fermi_level_percent": {"U 5f": 64, "B 2p": 32, "U 6d": 3, "the rest": 1}, "states_at_the_fermi_level_per_eV_per_atom_of_its_element": {"U 6d": 0.1, "U 5f": 2.03, "B 2p": 0.083}}, "ground_state": {"method": "r²SCAN", "program": "our DFT code", "energy_above_hull_meV_per_atom": 0, "magnetic_order": "antiferromagnetic"}, "notes_on_the_results": {"notes": ["Within 1.5 eV of the Fermi level the density of states, per eV and atom and averaged over about 0.1 eV, is highest (0.75) at +1.10 eV. Within 1.5 eV of the Fermi level it is lowest (0.13) at +0.35 eV.", "The remaining notes are on the crystal's structure and ground state.", "The ground state's moments on uranium are the spins alone, without the orbital moments that spin–orbit coupling brings. The real moments on uranium, and their order, may be quite different, and in many such metals they vanish.", "Only some starts reach its moments, and DFT often gives such a metal moments that the real one lacks, so this one's may not be real.", "Spin–orbit coupling takes the ground state's density of states at the Fermi level from 0.24 to 0.30 per eV per atom.", "Spin–orbit coupling takes the ground state's largest spin moment from 0.92 to 0.44 μB."]}, "run_times": {"this_property": ["Our DFT code, r²SCAN single point with density of states (26 atoms, 8×8×8 k-mesh, 15×15×15 k-mesh for the density of states, spin-polarised): 63 s on 16 vCPUs (AMD EPYC)."]}}